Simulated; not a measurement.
{"formula": "HfMnAu6", "space_group": "C2/m", "property": "orbital make-up of the electronic states", "method": {"name": "r²SCAN, with Löwdin's projections of the states", "program": "our DFT code", "known_error": "In our tests on 61 crystals, our DFT code and VASP agreed within 0.05 eV on a centre and 1 point on a share nine times in ten, but another choice of orbitals often changes a share by 10 to 60% of itself, and typically moves a centre by 0.1 eV, or by 0.3 for an early metal's d and 0.7 for a metal's p."}, "notes": ["Our DFT code projects the states on free atoms' orbitals, made orthogonal by Löwdin's method, and our own script averages over energy, so counts and shares are approximate.", "A shell's centre is the mean energy of the middle 80% of its filled states, over all its element's atoms, and its marks are the means around their 10% and 90% points. Its count includes its share of the bonds, so a formally empty shell has one too.", "Energies are from the Fermi level, and states are counted down to −12 eV, or −17 for Hf 5d. A shell may have gaps between its marks, so its centre is a mean and needn't be a level. Weight in a distant band can pull a mark far out, and the centre too.", "Densities of states are of both spins, and are converged to about 5%, except beside narrow peaks and in dips. Those at the Fermi level are averaged over about 0.1 eV, so beside a steep edge they take in its tail.", "These states are calculated without spin–orbit coupling, which would split Au 5d and Hf 5d.", "The remaining notes are on the crystal's structure and ground state.", "r²SCAN can give a metal moments that are too large, or that the real one lacks, and can choose the wrong order."], "caution": "Some of these results are doubtful; see the notes after them.", "structure": {"cell": {"a": 9.1, "b": 4.157, "c": 8.368, "beta": 117.65}, "sites": [["Hf", "2a", 0, 0, 0], ["Mn", "2c", 0, 0, 0.5], ["Au", "4i", 0.2484, 0, 0.8734], ["Au", "4i", 0.2519, 0, 0.3767], ["Au", "4i", 0.4982, 0, 0.7499]], "relaxed_in": "r²SCAN", "starting_structure": "a calculated one from the Alexandria database"}, "values": {"filled_shells": {"Hf 5d": {"electrons_per_atom": 3.1, "centre_eV": -3.41, "lower_mark_eV": -7.0, "upper_mark_eV": -0.4}, "Mn 3d": {"electrons_per_atom": 5.4, "centre_eV": -3.65, "lower_mark_eV": -5.6, "upper_mark_eV": -2.2}, "Au 5d": {"electrons_per_atom": 9.7, "centre_eV": -4.97, "lower_mark_eV": -6.8, "upper_mark_eV": -3.0}}, "states_at_the_fermi_level_per_eV_per_atom": 0.33, "mean_states_per_eV_per_atom_in_ranges_from_the_fermi_level": {"−1.5 to 0 eV": 0.36, "−0.3 to 0 eV": 0.35, "0 to 0.3 eV": 0.33, "0 to 1.5 eV": 0.41}, "shares_at_the_fermi_level_percent": {"Hf 5d": 31, "Au 5d": 17, "Mn 3d": 9, "the rest": 42}, "states_at_the_fermi_level_per_eV_per_atom_of_its_element": {"Hf 5d": 0.83, "Mn 3d": 0.25, "Au 5d": 0.076}}, "ground_state": {"method": "r²SCAN", "program": "our DFT code", "energy_above_hull_meV_per_atom": 43, "magnetic_order": "ferromagnetic"}, "notes_on_the_results": {"notes": ["Within 1.5 eV of the Fermi level the density of states, per eV and atom and averaged over about 0.1 eV, is highest (0.61) at the upper end of that range. Within 1.5 eV of the Fermi level it is lowest (0.26) at the lower end of that range.", "The rest of the states lies in shells that aren't named, such as most elements' outer s, or in no orbital, as between the atoms. At the Fermi level it is so large that the named shells are a poor description. Most metals' empty p shells aren't projected on, so their neighbours' counts and shares take in part of that weight."]}, "run_times": {"this_property": ["Our DFT code, r²SCAN single point with density of states (8 atoms, 10×10×10 k-mesh, 18×18×18 k-mesh for the density of states, spin-polarised): 4.3 min on 16 vCPUs (AMD EPYC)."]}}